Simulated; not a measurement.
{"formula": "CsAsS2", "space_group": "C2/c", "property": "refractive index and optical absorption", "method": {"name": "r²SCAN+rVV10 by independent particles, moved to HSE06's gap, without excitons, local fields, phonons or spin–orbit coupling", "program": "dft", "known_error": "In our tests on 54 crystals with direct gaps over 1.2 eV, it missed the refractive index measured below the gap by 3% on average, while Abbe numbers were about a quarter too high, and absorption near the edge was often only half the measured."}, "notes": ["Local fields, which are strong in a molecule or a molecular ion, would lower the index most along its bonds, and can halve the birefringence.", "The onsets share the error of HSE06's gap. In our tests on 150 semiconductors to which it gave 1 to 4 eV, HSE06 missed the measured gap by 0.3 eV on average, and was up to about 1 eV too narrow in ionic ones.", "Coordinates of k are in the reciprocal axes of the conventional cell.", "The remaining notes are on the crystal's structure and ground state.", "The gap in r²SCAN+rVV10 is typically 20 to 30% too narrow, by our tests."], "structure": {"cell": {"a": 8.414, "b": 10.986, "c": 6.464, "beta": 115.41}, "sites": [["Cs", "4e", 0, 0.1662, 0.25], ["As", "4e", 0, 0.5607, 0.25], ["S", "8f", 0.1928, 0.4399, 0.1944]], "relaxed_in": "r²SCAN+rVV10", "starting_structure": "a calculated one, made by putting other elements into a structure from the Materials Project or the Crystallography Open Database and relaxing it with the learned potential PET-OMat"}, "values": {"refractive_index_at_long_wavelengths": 2.27, "electronic_permittivity": 5.16, "refractive_index_at_589_nm": 2.48, "refractive_index_at_589_nm_by_polarisation": {"along b": 1.99, "at 8° from a": 2.27, "nearly perpendicular to the ab plane": 3.06}, "birefringence_at_long_wavelengths": 0.746, "birefringence_at_589_nm": 1.062, "abbe_number": null, "onset_of_direct_absorption_at_1_per_μm_eV": 2.78, "onset_above_band_gap_eV": 0.05, "onset_of_direct_absorption_at_10_per_μm_eV": 3.23, "direct_absorption_at_589_nm_per_μm": 0, "efficiency_of_an_ideal_solar_cell_0.5_μm_thick_by_direct_absorption_percent": 7.2}, "ground_state": {"method": "r²SCAN+rVV10", "program": "dft", "energy_above_hull_meV_per_atom": 65, "magnetic_order": "none"}, "notes_on_the_results": {"notes": ["Every transition is moved up by 0.64 eV, which makes the least direct gap 2.74 eV, as in HSE06. That is also its band gap, to within 0.02 eV.", "The transition across r²SCAN+rVV10's least direct gap, at a point near k = (0.06, 1, −0.14), is weak: its Kane energy 2|p|²/m is 0.24 eV, as a mean over polarisations. The first transition at that point whose mean Kane energy is 1 eV or more lies 0.64 eV higher.", "Some polarisation reaches 1 per μm at 2.74 eV, and at 3.08 eV all of them do, a spread of 0.34 eV. The first polarisation lies at 28° from c and the last at 45° from a, 82° apart.", "Up to 10 eV, the mean ε₂, smoothed by 0.1 eV, has peaks of 11 at 3.4 eV, 7.0 at 4.8 eV, 4.9 at 6.4 eV and 5.4 at 7.8 eV.", "The mean index rises by 0.2332 from 656 to 486 nm, for an Abbe number of 6.4, which doesn't count, since the crystal absorbs at or near those wavelengths.", "Sunlight (AM1.5G) offers 3.7 mA/cm² above the band gap of 2.73 eV, of which a film 500 nm thick on a mirror, with no reflection at its front, absorbs 3.2. With only the radiative loss of a perfect absorber with that gap, a film's efficiency would be 7.2%.", "The remaining notes are on the crystal's structure and ground state.", "The crystal lies 65 meV per atom above another structure of this formula, one built by analogy with a form of CsAsSe₂, in space group P2_1/c."]}, "run_times": {"this_property": ["HSE06 single point with band energies (8 atoms, 36 k-points, bands at 10 k-points): 17 s on 16 vCPUs (AMD EPYC).", "r²SCAN+rVV10 single point with independent-particle optics (8 atoms, 80 k-points, 83 bands, k·p interpolation between the k-points): 53 s on 4 vCPUs (Intel Xeon).", "r²SCAN+rVV10 single point with independent-particle optics (8 atoms, 80 k-points, 1 k-point for the optics, 17 empty bands): 27 s on 4 vCPUs (Intel Xeon).", "Together these used 9.9 vCPU-minutes."]}}